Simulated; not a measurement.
{"formula": "Sr2RuCuN", "space_group": "P4/mmm", "property": "plasma frequency and Fermi velocity", "method": {"name": "r²SCAN", "program": "The DFT code and BoltzTraP2 26.3.1", "known_error": "In our tests on 28 metals, its plasma frequencies missed the measured ones by 13% in the median and were mostly too high, most of all in the magnets Fe and FeSn, at 1.7 and 2.6 times the measured."}, "notes": ["BoltzTraP2 interpolated the bands from 184 irreducible k-points. The sums over the Fermi surface are at 300 K, without spin–orbit coupling. The plasma frequency is Drude's, unscreened. All electrons are taken to have one mean free path λ, which isn't calculated. Correlations that make electrons heavier are left out."], "values": {"plasma_frequency_eV": 4.39, "rms_fermi_velocity_1e5_m_per_s": 6.62, "resistivity_times_mean_free_path_1e-16_ohm_m2": 17.6, "lowest_plasma_frequency_eV": 2.32, "highest_plasma_frequency_eV": 6.86, "resistivity_times_mean_free_path_along_best_axis_1e-16_ohm_m2": 7.44, "resistivity_times_mean_free_path_along_worst_axis_1e-16_ohm_m2": 54.7}, "structure": {"cell": {"a": 5.358, "c": 3.773}, "sites": [["Sr", "2e", 0, 0.5, 0.5], ["Ru", "1a", 0, 0, 0], ["Cu", "1c", 0.5, 0.5, 0], ["N", "1b", 0, 0, 0.5]], "relaxed_in": "r²SCAN", "starting_structure": "a calculated one from the Alexandria database"}, "ground_state": {"method": "r²SCAN", "program": "dft", "energy_above_hull_meV_per_atom": 127, "magnetic_order": "none"}, "notes_on_the_results": {"notes": ["The plasma frequency is 2.32 eV in the ab plane and 6.86 along c, with a root mean square of 4.39. On their own k-mesh, these sums have 0.36 states per eV and atom at the Fermi level.", "The resistivity times λ is 54.7 × 10⁻¹⁶ Ω m² in the ab plane and 7.44 along c, with a harmonic mean of 17.6."]}, "run_times": {"this_property": ["r²SCAN single point with band energies, 3 runs (5 atoms, 432 k-points): from 17 s (bands at 80 k-points) to 26 s (bands at 184 k-points) on 4 vCPUs, summing to 66 s.", "BoltzTraP2, band interpolation and Boltzmann transport, 2 runs (5 atoms, 5 bands): 7 s (80 irreducible k-points) and 8 s (184 irreducible k-points) on 4 vCPUs (Intel Xeon).", "Together these used 5.4 vCPU-minutes."]}}